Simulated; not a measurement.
{"formula": "NaLiMnO3", "space_group": "C2/m", "property": "relaxed structure and formation energy", "method": {"name": "r²SCAN+U (U = 1.7 eV on Mn)", "program": "dft", "known_error": "On oxides and halides with a U in our tests, it missed measured formation enthalpies by 0.03 eV per atom and volumes by 1% on average. Its competing phases and elements may have used any of our builds. Put on one zero, their energies agreed within 0.13 meV per atom in nine of ten, but about one magnetic run in fifty ended in another state."}, "notes": ["A learned potential took the relaxation's first steps, and DFT finished it. No distortion of lower symmetry was looked for, except any that an order of spins or orbitals brings, so the crystal may be unstable against one.", "The hull is built from a list of measured and predicted phases of these elements, in the same method. Most of those were relaxed by a learned potential and then loosely by DFT, which in a few left the potential's cell as it was.", "The energies of the metals with a U, and of O₂, F₂ and Cl₂, each have a shift that is fitted to measured formation enthalpies.", "A label such as Li1 counts that element's sites, in the structure's order.", "The formation energy is relative to bcc Na, bcc Li, Mn's fitted energy and O₂'s fitted energy.", "Our list of phases has no other structure of this formula, so none was compared.", "In our tests on oxides, the gap in r²SCAN with a U missed measured ones by 0.5 eV on average, and was about as often too wide as too narrow.", "r²SCAN+U can choose the wrong magnetic order, or give one to a crystal that really has none."], "caution": "Some of these results are doubtful; see the notes after them.", "values": {"formation_energy_eV_per_atom": -2.069, "energy_above_hull_meV_per_atom": 15, "band_gap_eV": 2.4, "gap_is_direct": false, "least_direct_gap_eV": 2.58, "density_g_per_cm3": 3.95, "volume_Å3_per_atom": 9.3, "magnetic_order": "ferromagnetic", "kind_of_order_is_decided_in_this_method": false, "net_moment_μB_per_formula_unit": 3.0, "dimensions_of_bonding": 3, "is_polar": false, "nearest_neighbours_Å": {"Mn–O": 1.91, "Li–O": 2.03, "Na–O": 2.26}, "neighbours": {"Na": "6 O (2 at 2.26, 2 at 2.28 and 2 at 2.29 Å) [NaO₆ octahedron, angles 77 to 107°]", "Li1": "6 O (2 at 2.03 and 4 at 2.32 Å, the nearest two 180° apart) [LiO₆ octahedron, uneven bonds, angles 77 to 103°]", "Li2": "6 O (4 at 2.05 and 2 at 2.17 Å) [LiO₆ octahedron, angles 82 to 98°]", "Mn": "6 O (2 at 1.91, 2 at 1.92 and 2 at 1.93 Å) [MnO₆ octahedron, angles 82 to 95°]", "O1": "2 Mn at 1.92 Å, 2 Li at 2.03 and 2.17 Å and 2 Na at 2.29 Å", "O2": "2 Mn at 1.91 and 1.93 Å, 2 Li at 2.05 and 2.32 Å and 2 Na at 2.26 and 2.28 Å"}, "shortest_distances_of_other_pairs_Å": {"Na–Na": 2.73, "Na–Li": 2.87, "Li–Mn": 2.88, "Mn–Mn": 2.9, "Na–Mn": 3.06, "Li–Li": 3.09}, "lowest_mixture_of_other_formulas": [{"formula": "Na3LiMn2O6", "space_group": "C2/m", "share_of_atoms": 0.667, "formation_energy_eV_per_atom": -2.026, "structure_is_from": "Alexandria"}, {"formula": "Li2MnO3", "space_group": "C2/m", "share_of_atoms": 0.333, "formation_energy_eV_per_atom": -2.198, "structure_is_from": "the Materials Project"}], "energy_above_that_mixture_meV_per_atom": 15}, "structure": {"cell": {"a": 5.058, "b": 8.668, "c": 5.32, "beta": 106.86}, "sites": [["Na", "4g", 0, 0.3424, 0], ["Li", "2a", 0, 0, 0], ["Li", "2d", 0, 0.5, 0.5], ["Mn", "4h", 0, 0.1673, 0.5], ["O", "4i", 0.1928, 0, 0.7133], ["O", "8j", 0.2422, 0.3239, 0.7007]], "relaxed_in": "r²SCAN+U (U = 1.7 eV on Mn)", "before_relaxation": {"source": "a calculated one, made by putting other elements into a structure from the Materials Project or the Crystallography Open Database and relaxing it with the learned potential PET-OMat", "space_group": "C2/m", "cell": {"a": 5.144, "b": 8.809, "c": 5.397, "beta": 106.91}, "sites": [["Na", "4g", 0, 0.3416, 0], ["Li", "2a", 0, 0, 0], ["Li", "2d", 0, 0.5, 0.5], ["Mn", "4h", 0, 0.1672, 0.5], ["O", "4i", 0.1911, 0, 0.7154], ["O", "8j", 0.242, 0.3242, 0.6999]]}}, "notes_on_the_results": {"notes": ["Through its 6 O, Na shares edges with 3 Na, 5 Li and 4 Mn, and corners with 2 Li and 4 Mn. Through its 6 O, Li1 shares edges with 6 Na, 2 Li and 4 Mn, and corners with 2 Li (Li–O–Li 164°) and 4 Mn. Through its 6 O, Li2 shares edges with 4 Na, 2 Li and 6 Mn, and corners with 4 Na and 2 Li (Li–O–Li 164°). Through its 6 O, Mn shares edges with 4 Na, 5 Li and 3 Mn, and corners with 4 Na and 2 Li.", "The magnetic order is undecided, since the lowest states are too close to rank with confidence.", "The gap depends on the order: in r²SCAN+U and on the same k-points, another state, with opposed spins and no net moment, has a gap that is 0.26 eV wider.", "Occupations of the d shells' natural orbitals, out of 1 for each spin, with U = 1.7 eV on Mn: Mn, majority 0.99 × 3, 0.50, 0.49 and minority 0.32 × 2, 0.12 × 2, 0.11.", "The band gap is indirect, from the zone-boundary point k = (0.5, 0.5, 0) to a point near k = (0.73, 0, −0.32). Both edges of the gap belong to the majority spin. The least direct gap within one spin lies at a point near k = (0.61, 0.03, −0.39). Here k is in the reciprocal axes of the conventional cell."]}, "run_times": {"relaxation_and_ground_state": ["r²SCAN+U single point, 11 runs: from 9 s (12 atoms, 60 k-points, light settings) to 16 s (24 atoms, 32 k-points, spin-polarised, light settings) on 4 vCPUs (AMD EPYC), summing to 2.0 min.", "r²SCAN+U single point, 9 runs (spin-polarised): from 6 s (24 atoms, 32 k-points, light settings) to 32 s (48 atoms, 128 k-points) on 16 vCPUs (AMD EPYC), summing to 1.9 min.", "r²SCAN+U relaxation (12 atoms, 84 k-points, spin-polarised, 6 steps): 6 s on 16 vCPUs (AMD EPYC).", "r²SCAN+U single point with band energies, 3 runs (12 atoms, 8×8×8 k-mesh, spin-polarised): from 8 s (bands at 35 k-points) to 13 s (bands at 150 k-points) on 16 vCPUs (AMD EPYC), summing to 31 s.", "Together these used 48 vCPU-minutes."]}}